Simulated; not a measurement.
{"formula": "Mg8AgAl2", "space_group": "Immm", "property": "orbital make-up of the electronic states", "method": {"name": "r²SCAN, with Löwdin's projections of the states", "program": "our DFT code", "known_error": "In our tests on 61 crystals, our DFT code and VASP agreed within 0.05 eV on a centre and 1 point on a share nine times in ten, but another choice of orbitals often changes a share by 10 to 60% of itself, and typically moves a centre by 0.1 eV, or by 0.3 for an early metal's d and 0.7 for a metal's p."}, "notes": ["Our DFT code projects the states on free atoms' orbitals, made orthogonal by Löwdin's method, and our own script averages over energy, so counts and shares are approximate.", "A shell's centre is the mean energy of the middle 80% of its filled states, over all its element's atoms, and its marks are the means around their 10% and 90% points. Its count includes its share of the bonds, so a formally empty shell has one too.", "Energies are from the Fermi level, and states are counted down to −12 eV, or −17 for Al 3p. A shell may have gaps between its marks, so its centre is a mean and needn't be a level. Weight in a distant band can pull a mark far out, and the centre too.", "Densities of states are of both spins, and are converged to about 5%, except beside narrow peaks and in dips. Those at the Fermi level are averaged over about 0.1 eV, so beside a steep edge they take in its tail."], "caution": "Some of these results are doubtful; see the notes after them.", "values": {"filled_shells": {"Ag 4d": {"electrons_per_atom": 9.9, "centre_eV": -5.54, "lower_mark_eV": -5.8, "upper_mark_eV": -5.2}, "Al 3p": {"electrons_per_atom": 3.8, "centre_eV": -2.5, "lower_mark_eV": -5.0, "upper_mark_eV": -0.6}}, "states_at_the_fermi_level_per_eV_per_atom": 0.32, "mean_states_per_eV_per_atom_in_ranges_from_the_fermi_level": {"−1.5 to 0 eV": 0.34, "−0.3 to 0 eV": 0.35, "0 to 0.3 eV": 0.33, "0 to 1.5 eV": 0.36}, "shares_at_the_fermi_level_percent": {"Al 3p": 30, "Ag 4d": 1, "the rest": 69}, "states_at_the_fermi_level_per_eV_per_atom_of_its_element": {"Ag 4d": 0.026, "Al 3p": 0.52}}, "structure": {"cell": {"a": 4.781, "b": 6.763, "c": 14.131}, "sites": [["Mg", "4g", 0, 0.2656, 0], ["Mg", "4i", 0, 0, 0.1732], ["Mg", "8l", 0, 0.2325, 0.3544], ["Ag", "2b", 0, 0.5, 0.5], ["Al", "4j", 0.5, 0, 0.3185]], "relaxed_in": "r²SCAN", "starting_structure": "a calculated one from the Alexandria database"}, "ground_state": {"method": "r²SCAN", "program": "our DFT code", "energy_above_hull_meV_per_atom": 44, "magnetic_order": "none"}, "notes_on_the_results": {"notes": ["Within 1.5 eV of the Fermi level the density of states, per eV and atom and averaged over about 0.1 eV, is highest (0.41) at +0.85 eV. Within 1.5 eV of the Fermi level it is lowest (0.30) at −0.75 eV.", "The rest of the states lies in shells that aren't named, such as most elements' outer s, or in no orbital, as between the atoms. At the Fermi level it is so large that the named shells are a poor description. Most metals' empty p shells aren't projected on, so their neighbours' counts and shares take in part of that weight."]}, "run_times": {"this_property": ["Our DFT code, r²SCAN single point with density of states (11 atoms, 8×8×8 k-mesh, 15×15×15 k-mesh for the density of states): 45 s on 16 vCPUs (AMD EPYC)."]}}